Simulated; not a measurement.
{"formula": "Zr3MnGa3Ge2", "space_group": "P-62m", "property": "magnetic ground state among collinear orders", "method": {"name": "r²SCAN", "program": "dft", "known_error": "On metals of V to Ni other than oxides and halides in our tests, it told rightly whether a magnet has a net moment or is an antiferromagnet in 82 of 96, made strong magnets' net moments 14% too large on average, and gave moments to 13 of 22 that have no magnetic order. Its competing phases and elements may have used any of our builds. Put on one zero, their energies agreed within 0.13 meV per atom in nine of ten, but about one magnetic run in fifty ended in another state."}, "notes": ["The moments are spins alone, and a site's is that within a sphere whose radius is about 0.4 of its atom's shortest bond.", "Plain r²SCAN's moments in the antiferromagnetic metals that we tested were about right where the measured ones are large, but 1 to 2 μB too high where those are about 2 μB or less. Plain r²SCAN also gives moments, small or large, to many metals that have no magnetic order."], "values": {"magnetic_order": "antiferromagnetic", "kind_of_order_is_decided_in_this_method": true, "net_moment_μB_per_formula_unit": 0.0, "site_moments_μB": {"Zr": [0.16, -0.16], "Mn": [1.93, -1.93]}}, "structure": {"cell": {"a": 6.697, "c": 3.969}, "sites": [["Zr", "3f", 0.3964, 0, 0], ["Mn", "1a", 0, 0, 0], ["Ga", "3g", 0.7656, 0, 0.5], ["Ge", "2d", "1/3", "2/3", 0.5]], "relaxed_in": "r²SCAN", "starting_structure": "a calculated one from the Alexandria database"}, "ground_state": {"method": "r²SCAN", "program": "dft", "energy_above_hull_meV_per_atom": 153}, "notes_on_the_results": {"notes": ["Spins are opposed in all of the Mn–Mn pairs at 3.97 Å. The spins form alternating (101) layers, 3.3 Å apart.", "This is the lowest state found from six collinear starts. With the two compared states relaxed and with the full k-points, this state lies 124 meV per Mn below parallel spins."]}}